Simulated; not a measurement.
{"formula": "Hf3Ni2AuZn3", "space_group": "P-62m", "property": "Bader charges", "method": {"name": "r²SCAN, with Bader's analysis of the density", "program": "our DFT code", "known_error": "In our tests on over 100 crystals, our DFT code's and VASP's mean charges of an element differed by 0.01 e in the median, and by about 0.3 e at most, in perchlorates, where our DFT code's match a calculation with all the electrons."}, "notes": ["A Bader charge is not an oxidation state: in a salt it's usually smaller, and in an alloy it also counts how the atoms share the space.", "Our own script averages the atoms' charges, and gives any maximum of the density on a bond between two like atoms of a non-metal or metalloid to those atoms.", "Electrons between the atoms, as in an electride, count as an atom's unless the density has a maximum there.", "The values leave out spin–orbit coupling."], "structure": {"cell": {"a": 6.985, "c": 3.399}, "sites": [["Hf", "3f", 0.4092, 0, 0], ["Ni", "2d", "1/3", "2/3", 0.5], ["Au", "1a", 0, 0, 0], ["Zn", "3g", 0.7208, 0, 0.5]], "relaxed_in": "r²SCAN", "starting_structure": "a calculated one from the Open Quantum Materials Database"}, "values": {"mean_charges_e": {"Hf": 1.63, "Ni": -1.4, "Au": -1.32, "Zn": -0.25}, "mean_basin_volumes_Å3": {"Hf": 14.2, "Ni": 17.6, "Au": 21.8, "Zn": 14.7}}, "ground_state": {"method": "r²SCAN", "program": "our DFT code", "energy_above_hull_meV_per_atom": 0, "magnetic_order": "none"}, "run_times": {"this_property": ["Our DFT code, r²SCAN single point with Bader charges (9 atoms, 735 k-points): 50 s on 4 vCPUs (AMD EPYC)."]}}